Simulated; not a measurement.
{"formula": "Ra2YCu2CoO7", "space_group": "Pmmm", "property": "relaxed structure and formation energy", "method": {"name": "r²SCAN+U (U = 2.3 eV on Co)", "program": "dft", "known_error": "On oxides and halides with a U in our tests, it missed measured formation enthalpies by 0.03 eV per atom and volumes by 1% on average."}, "notes": ["DFT took every step of the relaxation. No distortion of lower symmetry was looked for, except any that an order of spins or orbitals brings, so the crystal may be unstable against one.", "The values with spin–orbit coupling rest on a further run, with no atom moved and the spins started along c. All the others leave it out.", "The hull is built from a list of measured and predicted phases of these elements, in the same method. Most of those were relaxed by a learned potential and then loosely by DFT, which in a few left the potential's cell as it was.", "The energies of the metals with a U, and of O₂, F₂ and Cl₂, each have a shift that is fitted to measured formation enthalpies.", "A label such as O1 counts that element's sites, in the structure's order.", "Our list of phases has no other structure of this formula, so none was compared.", "Nearly all the compounds of Ra from which the hull is built are copies of like elements' compounds, so a missing competing phase is likelier than usual.", "r²SCAN binds monovalent Cu in oxides too weakly against divalent Cu and the metal, by about 0.1 eV for each Cu atom in our test against measurement. So it makes Cu₂O unstable against CuO and Cu, though the real one is stable.", "Radium has no stable isotope, so this crystal is radioactive.", "Its gap is called direct or indirect in the zone of the magnetic cell, which is twice as large as the crystal's primitive cell and folds its bands.", "r²SCAN+U can choose the wrong magnetic order, or give one to a crystal that really has none."], "caution": "Some of these results are doubtful; see the notes after them.", "structure": {"cell": {"a": 3.88, "b": 3.879, "c": 12.103}, "sites": [["Ra", "2q", 0, 0, 0.312], ["Y", "1a", 0, 0, 0], ["Cu", "2t", 0.5, 0.5, 0.1297], ["Co", "1h", 0.5, 0.5, 0.5], ["O", "1d", 0.5, 0, 0.5], ["O", "2r", 0, 0.5, 0.1178], ["O", "2s", 0.5, 0, 0.117], ["O", "2t", 0.5, 0.5, 0.3517]], "relaxed_in": "r²SCAN+U (U = 2.3 eV on Co)", "before_relaxation": {"source": "a guess, made by putting other elements into another crystal's structure, with its cell estimated from like compounds, by learned potentials and a fit to DFT's volumes", "space_group": "Pmmm", "cell": {"a": 3.871, "b": 3.908, "c": 11.826}, "sites": [["Ra", "2q", 0, 0, 0.313], ["Y", "1a", 0, 0, 0], ["Cu", "2t", 0.5, 0.5, 0.1364], ["Co", "1h", 0.5, 0.5, 0.5], ["O", "1d", 0.5, 0, 0.5], ["O", "2r", 0, 0.5, 0.1225], ["O", "2s", 0.5, 0, 0.1223], ["O", "2t", 0.5, 0.5, 0.3481]]}}, "values": {"formation_energy_eV_per_atom": -2.113, "energy_above_hull_meV_per_atom": 38, "band_gap_eV": 0.34, "gap_is_direct": false, "least_direct_gap_eV": 0.47, "density_g_per_cm3": 7.65, "volume_Å3_per_atom": 14.01, "magnetic_order": "antiferromagnetic", "kind_of_order_is_decided_in_this_method": true, "net_moment_μB_per_formula_unit": 0.0, "formation_energy_with_spin_orbit_eV_per_atom": -2.113, "band_gap_with_spin_orbit_eV": 0.33, "dimensions_of_bonding": 3, "is_polar": false, "nearest_neighbours_Å": {"Co–O": 1.8, "Cu–O": 1.95, "Y–O": 2.4, "Ra–O": 2.78}, "neighbours": {"Ra": "10 O (4 at 2.78, 2 at 2.99 and 4 at 3.05 Å)", "Y": "8 O (4 at 2.40 and 4 at 2.41 Å) [YO₈ cube]", "Cu": "5 O (4 at 1.95 and 1 at 2.69 Å) [CuO₄ square]", "Co": "4 O (2 at 1.80 and 2 at 1.94 Å) [CoO₄ square]", "O1": "2 Co at 1.94 Å (180° apart) and 4 Ra at 2.99 Å", "O2 and O3": "2 Cu at 1.95 Å (171 to 172° apart), 2 Y at 2.40 to 2.41 Å and 2 Ra at 3.05 Å", "O4": "1 Co at 1.80 Å, 1 Cu at 2.69 Å and 4 Ra at 2.78 Å"}, "shortest_distances_of_other_pairs_Å": {"Cu–Cu": 3.14, "Y–Cu": 3.16, "Ra–Cu": 3.52, "Ra–Co": 3.56, "Ra–Y": 3.78, "Ra–Ra": 3.88, "Y–Y": 3.88, "Co–Co": 3.88}, "lowest_mixture_of_other_formulas": [{"formula": "Ra6Y2Co4O15", "space_group": "P2/c", "share_of_atoms": 0.519, "formation_energy_eV_per_atom": -2.488, "structure_is_by_analogy": true}, {"formula": "CuO", "space_group": "C2/c", "share_of_atoms": 0.208, "formation_energy_eV_per_atom": -0.845, "structure_is_from": "the Materials Project"}, {"formula": "RaY2CuO5", "space_group": "Pnma", "share_of_atoms": 0.139, "formation_energy_eV_per_atom": -3.022, "structure_is_by_analogy": true}, {"formula": "Ra2YCu3O6", "space_group": "P4/mmm", "share_of_atoms": 0.092, "formation_energy_eV_per_atom": -2.133, "structure_is_by_analogy": true}, {"formula": "Ra2Cu3O6", "space_group": "P2/m", "share_of_atoms": 0.042, "formation_energy_eV_per_atom": -1.62, "structure_is_by_analogy": true}], "energy_above_that_mixture_meV_per_atom": 38}, "notes_on_the_results": {"notes": ["Two compounds that might be among its lowest competing phases, Ra₁₄Y₇Cu₂₀O₄₂ (structure by analogy, space group P1, with 83 atoms in its primitive cell) and Ra₈Co₇O₂₁ (structure by analogy, space group Fdd2, with 72 atoms in its primitive cell), went uncalculated, so the energy above the hull may be too low.", "Through its 10 O, Ra shares faces with 4 Ra, 1 Y and 4 Cu, edges with 1 Ra and 4 Co, and corners with 6 Ra and 4 Y. Through its 8 O, Y shares faces with 2 Ra, edges with 4 Y and 8 Cu, and corners with 8 Ra. Through its 5 O, Cu shares faces with 4 Ra, edges with 4 Y, and corners with 4 Cu (Cu–O–Cu 171 to 172°) and 1 Co. Through its 4 O, Co shares edges with 8 Ra, and corners with 2 Cu and 2 Co (Co–O–Co 180°).", "The formation energy is relative to bcc Ra, hcp Y (ferromagnetic in r²SCAN, unlike the real metal; the moments lower that metal by about 40 meV per Y atom), fcc Cu, Co's fitted energy and O₂'s fitted energy.", "The relaxed crystal is itself among the listed phases, one built by analogy with a form of Ba₂YCu₂CoO₇.", "Occupations of the d shells' natural orbitals, out of 1 for each spin, with U = 2.3 eV on Co: Co, majority 1.00 × 3, 0.96, 0.58 and minority 1.00, 0.94, 0.41, 0.17, 0.16.", "The electrons with a U may settle in several states, and this is the lowest that a search found in this cell. The orbitals with a U have less symmetry than the starting structure, and the atoms were free to follow.", "The crystal has moments on Cu, which has no U, and in our tests on such compounds the gap in r²SCAN+U was typically a third of HSE06's."]}, "run_times": {"relaxation_and_ground_state": ["r²SCAN+U single point, 7 runs: from 54 s (13 atoms, 140 k-points, light settings) to 92 s (26 atoms, 18 k-points, spin-polarised, light settings) on 4 vCPUs (Intel Xeon), summing to 9.2 min.", "r²SCAN+U single point, 18 runs (spin-polarised, light settings): from 12 s (13 atoms, 140 k-points) to 95 s (26 atoms, 72 k-points) on 16 vCPUs, summing to 16 min.", "r²SCAN+U search for the lowest filling of the orbitals, 2 runs (spin-polarised, light settings): 42 s (26 atoms, 9 k-points) and 3.6 min (13 atoms, 12 k-points) on 4 vCPUs (Intel Xeon).", "r²SCAN+U relaxation, with its SCF unconverged, 2 runs (13 atoms, spin-polarised): 2.2 min (196 k-points) and 2.3 min (200 k-points, 2 steps) on 16 vCPUs.", "r²SCAN+U relaxation, 7 runs (spin-polarised): from 3.2 min (26 atoms, 100 k-points, 2 steps) to 29 min (26 atoms, 120 k-points, 14 steps) on 16 vCPUs, summing to 2.1 h.", "r²SCAN+U single point with band energies, 4 runs (26 atoms, spin-polarised): from 65 s (48 k-points, bands at 9 k-points) to 3.6 min (100 k-points, bands at 32 k-points) on 16 vCPUs (Intel Xeon), summing to 10 min.", "r²SCAN+U+SOC single point with band energies (26 atoms, 48 k-points, bands at 9 k-points): 8.4 min on 16 vCPUs (Intel Xeon).", "Together these used 45 vCPU-hours."]}}